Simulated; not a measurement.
{"formula": "CaLu2O4", "space_group": "Pnma", "property": "shifts of the vibrations at Γ with pressure", "method": {"name": "harmonic modes at Γ, from force constants by perturbation theory in r²SCAN, in cells with 2% less and more volume, with the shape and atoms relaxed", "program": "The DFT code, with our own scripts for the modes and their slopes", "known_error": "In our tests on 14 insulators without moments, half of 62 measured slopes, all under 10 cm⁻¹ per GPa, were met within 0.4, and nine in ten within 1.1."}, "notes": ["A Grüneisen parameter is −d ln ν/d ln V, and a slope is that times the frequency over the bulk modulus, both at zero pressure and 0 K.", "Under 50 cm⁻¹ neither a Grüneisen parameter nor a slope counts as a value, since a small error in the forces can change them much.", "In our tests, two codes' Grüneisen parameters differed by up to 0.15 for lines above 170 cm⁻¹, and mostly by up to 0.4 for those from 90 to 150, and none under 90 was compared. For a line near 90 cm⁻¹ that pressure softens fast, they were −5.9 and −4.4.", "Polar modes are taken at their transverse frequencies.", "The remaining notes are on the crystal's structure and ground state.", "The gap in r²SCAN is typically 20 to 30% too narrow, by our tests."], "values": {"highest_mode_slope_cm-1_per_GPa": 3.9, "highest_mode_gruneisen_parameter": 0.72, "least_gruneisen_parameter_of_modes_from_50_cm-1": -0.5, "modes": [{"frequency_cm-1": 37, "symmetry": "B3u", "allowed_in": "infrared", "gruneisen_parameter": null, "slope_cm-1_per_GPa": null, "kinetic_energy_and_motion": "Lu 64%, O 30%"}, {"frequency_cm-1": 57, "symmetry": "Au", "allowed_in": "neither Raman nor infrared", "gruneisen_parameter": 3.3, "slope_cm-1_per_GPa": 1.6, "kinetic_energy_and_motion": "Lu 91%"}, {"frequency_cm-1": 59, "symmetry": "Ag", "allowed_in": "Raman", "gruneisen_parameter": -0.5, "slope_cm-1_per_GPa": -0.2, "kinetic_energy_and_motion": "Lu 84%"}, {"frequency_cm-1": 72, "symmetry": "Au", "allowed_in": "neither Raman nor infrared", "gruneisen_parameter": 1.7, "slope_cm-1_per_GPa": 1.0, "kinetic_energy_and_motion": "Lu 89%"}, {"frequency_cm-1": 76, "symmetry": "B2u", "allowed_in": "infrared", "gruneisen_parameter": 3.5, "slope_cm-1_per_GPa": 2.2, "kinetic_energy_and_motion": "Lu 85%"}, {"frequency_cm-1": 77, "symmetry": "B1g", "allowed_in": "Raman", "gruneisen_parameter": 1.0, "slope_cm-1_per_GPa": 0.7, "kinetic_energy_and_motion": "Lu 94%"}, {"frequency_cm-1": 78, "symmetry": "B1u", "allowed_in": "infrared", "gruneisen_parameter": 1.3, "slope_cm-1_per_GPa": 0.9, "kinetic_energy_and_motion": "Lu 78%"}, {"frequency_cm-1": 84, "symmetry": "B3g", "allowed_in": "Raman", "gruneisen_parameter": 1.3, "slope_cm-1_per_GPa": 0.9, "kinetic_energy_and_motion": "Lu 97%"}, {"frequency_cm-1": 88, "symmetry": "B1g", "allowed_in": "Raman", "gruneisen_parameter": 3.9, "slope_cm-1_per_GPa": 2.8, "kinetic_energy_and_motion": "Lu 65%, Ca 33%"}, {"frequency_cm-1": 93, "symmetry": "B2g", "allowed_in": "Raman", "gruneisen_parameter": -0.1, "slope_cm-1_per_GPa": -0.1, "kinetic_energy_and_motion": "Lu 84%"}, {"frequency_cm-1": 99, "symmetry": "B3g", "allowed_in": "Raman", "gruneisen_parameter": 1.6, "slope_cm-1_per_GPa": 1.3, "kinetic_energy_and_motion": "Lu 94%"}, {"frequency_cm-1": 104, "symmetry": "B3u", "allowed_in": "infrared", "gruneisen_parameter": 1.1, "slope_cm-1_per_GPa": 0.9, "kinetic_energy_and_motion": "Lu 82%"}, {"frequency_cm-1": 109, "symmetry": "B1u", "allowed_in": "infrared", "gruneisen_parameter": 0.4, "slope_cm-1_per_GPa": 0.3, "kinetic_energy_and_motion": "Lu 87%"}, {"frequency_cm-1": 114, "symmetry": "B2g", "allowed_in": "Raman", "gruneisen_parameter": 1.5, "slope_cm-1_per_GPa": 1.4, "kinetic_energy_and_motion": "Lu 87%"}, {"frequency_cm-1": 115, "symmetry": "Au", "allowed_in": "neither Raman nor infrared", "gruneisen_parameter": 4.7, "slope_cm-1_per_GPa": 4.5, "kinetic_energy_and_motion": "Ca 94%"}, {"frequency_cm-1": 115, "symmetry": "B3g", "allowed_in": "Raman", "gruneisen_parameter": 4.7, "slope_cm-1_per_GPa": 4.4, "kinetic_energy_and_motion": "Ca 97%"}, {"frequency_cm-1": 118, "symmetry": "Ag", "allowed_in": "Raman", "gruneisen_parameter": 4.6, "slope_cm-1_per_GPa": 4.5, "kinetic_energy_and_motion": "Ca 50%, Lu 25%, O 25%"}, {"frequency_cm-1": 119, "symmetry": "B2u", "allowed_in": "infrared", "gruneisen_parameter": 3.9, "slope_cm-1_per_GPa": 3.8, "kinetic_energy_and_motion": "Ca 77%, Lu 22%"}, {"frequency_cm-1": 124, "symmetry": "B1g", "allowed_in": "Raman", "gruneisen_parameter": 3.1, "slope_cm-1_per_GPa": 3.2, "kinetic_energy_and_motion": "Ca 65%, Lu 33%"}, {"frequency_cm-1": 125, "symmetry": "B1u", "allowed_in": "infrared", "gruneisen_parameter": 1.2, "slope_cm-1_per_GPa": 1.2, "kinetic_energy_and_motion": "Lu 82%, O 16%"}, {"frequency_cm-1": 138, "symmetry": "Ag", "allowed_in": "Raman", "gruneisen_parameter": 0.9, "slope_cm-1_per_GPa": 1.0, "kinetic_energy_and_motion": "Lu 77%, Ca 18%"}, {"frequency_cm-1": 142, "symmetry": "B3u", "allowed_in": "infrared", "gruneisen_parameter": 3.8, "slope_cm-1_per_GPa": 4.4, "kinetic_energy_and_motion": "O 37%, Ca 34%, Lu 29%"}, {"frequency_cm-1": 145, "symmetry": "Ag", "allowed_in": "Raman", "gruneisen_parameter": 2.3, "slope_cm-1_per_GPa": 2.8, "kinetic_energy_and_motion": "Lu 61%, O 26%"}, {"frequency_cm-1": 151, "symmetry": "B3u", "allowed_in": "infrared", "gruneisen_parameter": 1.1, "slope_cm-1_per_GPa": 1.3, "kinetic_energy_and_motion": "Lu 82%"}, {"frequency_cm-1": 161, "symmetry": "B2g", "allowed_in": "Raman", "gruneisen_parameter": 1.9, "slope_cm-1_per_GPa": 2.4, "kinetic_energy_and_motion": "O 63%, Lu 21%, Ca 15%"}, {"frequency_cm-1": 162, "symmetry": "Ag", "allowed_in": "Raman", "gruneisen_parameter": 0.9, "slope_cm-1_per_GPa": 1.2, "kinetic_energy_and_motion": "Lu 86%"}, {"frequency_cm-1": 164, "symmetry": "B2g", "allowed_in": "Raman", "gruneisen_parameter": 1.6, "slope_cm-1_per_GPa": 2.2, "kinetic_energy_and_motion": "Lu 81%, O 18%"}, {"frequency_cm-1": 186, "symmetry": "B2g", "allowed_in": "Raman", "gruneisen_parameter": 0.69, "slope_cm-1_per_GPa": 1.1, "kinetic_energy_and_motion": "Lu 87%"}, {"frequency_cm-1": 203, "symmetry": "B1u", "allowed_in": "infrared", "gruneisen_parameter": 2.29, "slope_cm-1_per_GPa": 3.8, "kinetic_energy_and_motion": "O 78%"}, {"frequency_cm-1": 220, "symmetry": "B1u", "allowed_in": "infrared", "gruneisen_parameter": 2.56, "slope_cm-1_per_GPa": 4.6, "kinetic_energy_and_motion": "Ca 73%, O 20%"}, {"frequency_cm-1": 221, "symmetry": "Ag", "allowed_in": "Raman", "gruneisen_parameter": 3.28, "slope_cm-1_per_GPa": 5.9, "kinetic_energy_and_motion": "Ca 45%, O 39%, Lu 16%"}, {"frequency_cm-1": 223, "symmetry": "B3u", "allowed_in": "infrared", "gruneisen_parameter": 3.2, "slope_cm-1_per_GPa": 5.8, "kinetic_energy_and_motion": "Ca 70%, O 22%"}, {"frequency_cm-1": 241, "symmetry": "B1u", "allowed_in": "infrared", "gruneisen_parameter": 2.43, "slope_cm-1_per_GPa": 4.8, "kinetic_energy_and_motion": "Ca 68%, O 19%"}, {"frequency_cm-1": 242, "symmetry": "B2g", "allowed_in": "Raman", "gruneisen_parameter": 1.43, "slope_cm-1_per_GPa": 2.8, "kinetic_energy_and_motion": "Ca 76%"}, {"frequency_cm-1": 243, "symmetry": "B2g", "allowed_in": "Raman", "gruneisen_parameter": 1.82, "slope_cm-1_per_GPa": 3.6, "kinetic_energy_and_motion": "Ca 79%"}, {"frequency_cm-1": 255, "symmetry": "B3u", "allowed_in": "infrared", "gruneisen_parameter": 1.12, "slope_cm-1_per_GPa": 2.3, "kinetic_energy_and_motion": "Ca 47%, O 33%, Lu 19%"}, {"frequency_cm-1": 260, "symmetry": "B2u", "allowed_in": "infrared", "gruneisen_parameter": 2.4, "slope_cm-1_per_GPa": 5.1, "kinetic_energy_and_motion": "O 87%; stretches Lu–O"}, {"frequency_cm-1": 264, "symmetry": "Au", "allowed_in": "neither Raman nor infrared", "gruneisen_parameter": 1.93, "slope_cm-1_per_GPa": 4.2, "kinetic_energy_and_motion": "O 93%; stretches Lu–O"}, {"frequency_cm-1": 269, "symmetry": "Ag", "allowed_in": "Raman", "gruneisen_parameter": 0.91, "slope_cm-1_per_GPa": 2.0, "kinetic_energy_and_motion": "Ca 44%, O 31%, Lu 25%"}, {"frequency_cm-1": 278, "symmetry": "B3u", "allowed_in": "infrared", "gruneisen_parameter": 1.12, "slope_cm-1_per_GPa": 2.5, "kinetic_energy_and_motion": "O 87%; stretches Lu–O"}, {"frequency_cm-1": 280, "symmetry": "Au", "allowed_in": "neither Raman nor infrared", "gruneisen_parameter": 2.13, "slope_cm-1_per_GPa": 4.9, "kinetic_energy_and_motion": "O 94%; stretches Lu–O"}, {"frequency_cm-1": 281, "symmetry": "B2u", "allowed_in": "infrared", "gruneisen_parameter": 1.75, "slope_cm-1_per_GPa": 4.0, "kinetic_energy_and_motion": "O 97%; stretches Lu–O"}, {"frequency_cm-1": 286, "symmetry": "B1u", "allowed_in": "infrared", "gruneisen_parameter": 1.57, "slope_cm-1_per_GPa": 3.7, "kinetic_energy_and_motion": "O 77%, Lu 20%; stretches Lu–O"}, {"frequency_cm-1": 295, "symmetry": "B1g", "allowed_in": "Raman", "gruneisen_parameter": 1.87, "slope_cm-1_per_GPa": 4.5, "kinetic_energy_and_motion": "O 95%; stretches Lu–O"}, {"frequency_cm-1": 296, "symmetry": "B1u", "allowed_in": "infrared", "gruneisen_parameter": 0.92, "slope_cm-1_per_GPa": 2.2, "kinetic_energy_and_motion": "O 83%; stretches Lu–O"}, {"frequency_cm-1": 303, "symmetry": "B3g", "allowed_in": "Raman", "gruneisen_parameter": 1.99, "slope_cm-1_per_GPa": 4.9, "kinetic_energy_and_motion": "O 97%; stretches Lu–O"}, {"frequency_cm-1": 308, "symmetry": "B3u", "allowed_in": "infrared", "gruneisen_parameter": 1.84, "slope_cm-1_per_GPa": 4.6, "kinetic_energy_and_motion": "O 83%"}, {"frequency_cm-1": 316, "symmetry": "Ag", "allowed_in": "Raman", "gruneisen_parameter": 0.64, "slope_cm-1_per_GPa": 1.6, "kinetic_energy_and_motion": "O 64%, Lu 18%, Ca 18%"}, {"frequency_cm-1": 324, "symmetry": "B3g", "allowed_in": "Raman", "gruneisen_parameter": 1.11, "slope_cm-1_per_GPa": 2.9, "kinetic_energy_and_motion": "O 99%; stretches Lu–O"}, {"frequency_cm-1": 328, "symmetry": "B1g", "allowed_in": "Raman", "gruneisen_parameter": 1.28, "slope_cm-1_per_GPa": 3.4, "kinetic_energy_and_motion": "O 99%; stretches Lu–O"}, {"frequency_cm-1": 334, "symmetry": "B2g", "allowed_in": "Raman", "gruneisen_parameter": 1.01, "slope_cm-1_per_GPa": 2.8, "kinetic_energy_and_motion": "O 95%; stretches Lu–O"}, {"frequency_cm-1": 351, "symmetry": "Au", "allowed_in": "neither Raman nor infrared", "gruneisen_parameter": 1.7, "slope_cm-1_per_GPa": 4.9, "kinetic_energy_and_motion": "O 99%; stretches Lu–O"}, {"frequency_cm-1": 353, "symmetry": "B2u", "allowed_in": "infrared", "gruneisen_parameter": 1.7, "slope_cm-1_per_GPa": 4.9, "kinetic_energy_and_motion": "O 100%; stretches Lu–O"}, {"frequency_cm-1": 354, "symmetry": "Ag", "allowed_in": "Raman", "gruneisen_parameter": 1.36, "slope_cm-1_per_GPa": 3.9, "kinetic_energy_and_motion": "O 98%; stretches Lu–O"}, {"frequency_cm-1": 372, "symmetry": "B3g", "allowed_in": "Raman", "gruneisen_parameter": 1.49, "slope_cm-1_per_GPa": 4.5, "kinetic_energy_and_motion": "O 100%; stretches Lu–O"}, {"frequency_cm-1": 373, "symmetry": "B1g", "allowed_in": "Raman", "gruneisen_parameter": 1.46, "slope_cm-1_per_GPa": 4.5, "kinetic_energy_and_motion": "O 100%; stretches Lu–O"}, {"frequency_cm-1": 378, "symmetry": "B3u", "allowed_in": "infrared", "gruneisen_parameter": 0.94, "slope_cm-1_per_GPa": 2.9, "kinetic_energy_and_motion": "O 90%; stretches Lu–O"}, {"frequency_cm-1": 378, "symmetry": "B2g", "allowed_in": "Raman", "gruneisen_parameter": 1.44, "slope_cm-1_per_GPa": 4.5, "kinetic_energy_and_motion": "O 98%; stretches Lu–O"}, {"frequency_cm-1": 387, "symmetry": "B1u", "allowed_in": "infrared", "gruneisen_parameter": 1.18, "slope_cm-1_per_GPa": 3.8, "kinetic_energy_and_motion": "O 92%; stretches Lu–O"}, {"frequency_cm-1": 411, "symmetry": "B2g", "allowed_in": "Raman", "gruneisen_parameter": 1.09, "slope_cm-1_per_GPa": 3.6, "kinetic_energy_and_motion": "O 96%"}, {"frequency_cm-1": 413, "symmetry": "Ag", "allowed_in": "Raman", "gruneisen_parameter": 0.9, "slope_cm-1_per_GPa": 3.0, "kinetic_energy_and_motion": "O 94%; stretches Lu–O"}, {"frequency_cm-1": 443, "symmetry": "B1u", "allowed_in": "infrared", "gruneisen_parameter": 1.32, "slope_cm-1_per_GPa": 4.8, "kinetic_energy_and_motion": "O 98%; stretches Lu–O"}, {"frequency_cm-1": 447, "symmetry": "Ag", "allowed_in": "Raman", "gruneisen_parameter": 1.09, "slope_cm-1_per_GPa": 4.0, "kinetic_energy_and_motion": "O 98%; stretches Lu–O"}, {"frequency_cm-1": 457, "symmetry": "Ag", "allowed_in": "Raman", "gruneisen_parameter": 1.1, "slope_cm-1_per_GPa": 4.1, "kinetic_energy_and_motion": "O 98%; stretches Lu–O"}, {"frequency_cm-1": 463, "symmetry": "B2g", "allowed_in": "Raman", "gruneisen_parameter": 1.1, "slope_cm-1_per_GPa": 4.2, "kinetic_energy_and_motion": "O 98%; stretches Lu–O"}, {"frequency_cm-1": 465, "symmetry": "B3g", "allowed_in": "Raman", "gruneisen_parameter": 1.4, "slope_cm-1_per_GPa": 5.3, "kinetic_energy_and_motion": "O 97%; stretches Lu–O"}, {"frequency_cm-1": 467, "symmetry": "B1g", "allowed_in": "Raman", "gruneisen_parameter": 1.41, "slope_cm-1_per_GPa": 5.4, "kinetic_energy_and_motion": "O 97%; stretches Lu–O"}, {"frequency_cm-1": 469, "symmetry": "Au", "allowed_in": "neither Raman nor infrared", "gruneisen_parameter": 1.36, "slope_cm-1_per_GPa": 5.2, "kinetic_energy_and_motion": "O 98%; stretches Lu–O"}, {"frequency_cm-1": 470, "symmetry": "B2u", "allowed_in": "infrared", "gruneisen_parameter": 1.37, "slope_cm-1_per_GPa": 5.3, "kinetic_energy_and_motion": "O 98%; stretches Lu–O"}, {"frequency_cm-1": 477, "symmetry": "B3u", "allowed_in": "infrared", "gruneisen_parameter": 1.29, "slope_cm-1_per_GPa": 5.0, "kinetic_energy_and_motion": "O 98%; stretches Lu–O"}, {"frequency_cm-1": 491, "symmetry": "B1u", "allowed_in": "infrared", "gruneisen_parameter": 0.83, "slope_cm-1_per_GPa": 3.4, "kinetic_energy_and_motion": "O 95%; stretches Lu–O"}, {"frequency_cm-1": 496, "symmetry": "B3u", "allowed_in": "infrared", "gruneisen_parameter": 1.0, "slope_cm-1_per_GPa": 4.1, "kinetic_energy_and_motion": "O 95%; stretches Lu–O"}, {"frequency_cm-1": 496, "symmetry": "B2g", "allowed_in": "Raman", "gruneisen_parameter": 0.97, "slope_cm-1_per_GPa": 3.9, "kinetic_energy_and_motion": "O 96%; stretches Lu–O"}, {"frequency_cm-1": 507, "symmetry": "Ag", "allowed_in": "Raman", "gruneisen_parameter": 1.03, "slope_cm-1_per_GPa": 4.3, "kinetic_energy_and_motion": "O 99%; stretches Lu–O"}, {"frequency_cm-1": 555, "symmetry": "B3u", "allowed_in": "infrared", "gruneisen_parameter": 0.68, "slope_cm-1_per_GPa": 3.1, "kinetic_energy_and_motion": "O 90%; stretches Lu–O"}, {"frequency_cm-1": 570, "symmetry": "B1u", "allowed_in": "infrared", "gruneisen_parameter": 0.9, "slope_cm-1_per_GPa": 4.2, "kinetic_energy_and_motion": "O 96%; stretches Lu–O"}, {"frequency_cm-1": 588, "symmetry": "B2g", "allowed_in": "Raman", "gruneisen_parameter": 0.93, "slope_cm-1_per_GPa": 4.5, "kinetic_energy_and_motion": "O 93%; stretches Lu–O"}, {"frequency_cm-1": 631, "symmetry": "B3u", "allowed_in": "infrared", "gruneisen_parameter": 0.83, "slope_cm-1_per_GPa": 4.3, "kinetic_energy_and_motion": "O 99%; stretches Lu–O"}, {"frequency_cm-1": 637, "symmetry": "B1u", "allowed_in": "infrared", "gruneisen_parameter": 0.79, "slope_cm-1_per_GPa": 4.1, "kinetic_energy_and_motion": "O 98%; stretches Lu–O"}, {"frequency_cm-1": 647, "symmetry": "Ag", "allowed_in": "Raman", "gruneisen_parameter": 0.78, "slope_cm-1_per_GPa": 4.1, "kinetic_energy_and_motion": "O 98%; stretches Lu–O"}, {"frequency_cm-1": 664, "symmetry": "B2g", "allowed_in": "Raman", "gruneisen_parameter": 0.72, "slope_cm-1_per_GPa": 3.9, "kinetic_energy_and_motion": "O 95%; stretches Lu–O"}], "bulk_modulus_GPa": 122, "percent_change_of_axes_for_1_percent_of_volume": {"a": 0.52, "b": 0.18, "c": 0.31}}, "structure": {"cell": {"a": 9.692, "b": 3.285, "c": 11.549}, "sites": [["Ca", "4c", 0.2454, 0.25, 0.1489], ["Lu", "4c", 0.0769, 0.25, 0.8895], ["Lu", "4c", 0.0786, 0.25, 0.3876], ["O", "4c", 0.0781, 0.25, 0.5801], ["O", "4c", 0.2866, 0.25, 0.8185], ["O", "4c", 0.3685, 0.25, 0.5214], ["O", "4c", 0.491, 0.25, 0.2858]], "relaxed_in": "r²SCAN", "starting_structure": "a measured one from the Crystallography Open Database"}, "ground_state": {"method": "r²SCAN", "program": "dft", "energy_above_hull_meV_per_atom": 32, "magnetic_order": "none"}, "notes_on_the_results": {"notes": ["A separate calculation of its harmonic spectrum, by frozen waves, found no imaginary mode at its own wavevectors."]}, "run_times": {"this_property": ["r²SCAN relaxation in a fixed cell, 8 runs (28 atoms, 108 k-points): from 32 s (3 steps) to 50 s (5 steps) on 16 vCPUs (AMD EPYC), summing to 5.2 min.", "r²SCAN DFPT Γ-point phonons with their ground state, 3 runs (28 atoms, 24 k-points): 88 to 95 s each on 16 vCPUs (AMD EPYC), summing to 4.5 min.", "Together these used 2.6 vCPU-hours."]}}